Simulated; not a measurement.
{"formula": "SrPd3Si", "space_group": "Imma", "property": "electric field gradients and quadrupole couplings", "method": {"name": "r²SCAN", "program": "our DFT code", "known_error": "In our tests on 74 crystals, 83 quadrupole couplings of various elements lay typically 10% from the measured ones, and within 25% four times in five, though small ones can be far off."}, "notes": ["The gradients are for atoms at rest. Vzz is the tensor's principal value of largest size. A coupling is the size of eQVzz/h, for the isotope's tabulated quadrupole moment Q (Stone, IAEA, INDC(NDS)-0833, 2021). A site's number counts its element's sites in the structure's order."], "caution": "Some of these results are doubtful; see the notes after them.", "values": {"sites": {"Sr": {"Vzz_1e21_V_per_m2": 2.0, "asymmetry": 0.24, "isotope": "87Sr", "quadrupole_coupling_size_MHz": 14.8, "highest_NQR_line_MHz": 2.45}, "Pd1": {"Vzz_1e21_V_per_m2": -9.48, "asymmetry": 0.18, "Vzz_axis": "along b", "isotope": "105Pd", "quadrupole_coupling_size_MHz": 151, "highest_NQR_line_MHz": 45.1}, "Pd2": {"Vzz_1e21_V_per_m2": -10.2, "asymmetry": 0.33, "Vzz_axis": "at 31° to its shortest bond (to Si)", "isotope": "105Pd", "quadrupole_coupling_size_MHz": 163, "highest_NQR_line_MHz": 47.9}, "Si": {"Vzz_1e21_V_per_m2": -4.87, "asymmetry": 0.01}}}, "structure": {"cell": {"a": 5.74, "b": 9.139, "c": 7.638}, "sites": [["Sr", "4e", 0, 0.25, 0.4504], ["Pd", "4e", 0, 0.25, 0.8994], ["Pd", "8g", 0.25, 0.5285, 0.25], ["Si", "4a", 0, 0, 0]], "relaxed_in": "r²SCAN", "starting_structure": "a calculated one from the Alexandria database"}, "ground_state": {"method": "r²SCAN", "program": "our DFT code", "energy_above_hull_meV_per_atom": 60, "magnetic_order": "none"}, "notes_on_the_results": {"notes": ["By Löwdin's projections, Pd1's d orbitals hold 9.36 electrons, and dxy + dx²−y² − (dxz + dyz)/2 − dz² is +0.19, with z along the axis of Vzz; Pd2's d orbitals hold 9.38 electrons, and dxy + dx²−y² − (dxz + dyz)/2 − dz² is +0.15, with z along the axis of Vzz. These counts move charge from anions to cations, so they compare only between sites with like neighbours, and to about 0.03 electron. A positive imbalance makes Vzz more positive, but uneven p orbitals, which aren't counted, often outweigh it.", "The gradient at Pd1 and Pd2 is what is left of large parts that cancel. In our repeats of gradients over 0.3 × 10²¹ V/m² that passed our other checks, our DFT code's and VASP's sizes differed by over a quarter at 3 of 36 sites of Pd and 12 of 55 of Pt.", "At Sr and Si, a coarser mesh of k-points may change the gradient by up to a quarter, or by 0.04 × 10²¹ V/m² where it is small.", "The remaining notes are on the crystal's structure and ground state.", "The crystal lies 60 meV per atom above another structure of this formula, one built by analogy with a form of SrPd₃P, in space group P4mm."]}, "run_times": {"this_property": ["Our DFT code, r²SCAN single point with electric field gradients, 2 runs (10 atoms): 14 s (1,008 k-points) and 26 s (2,025 k-points) on 16 vCPUs (Intel Xeon).", "Our DFT code, r²SCAN single point (10 atoms, 576 k-points): 8 s on 16 vCPUs (AMD EPYC).", "Together these used 13 vCPU-minutes."]}}